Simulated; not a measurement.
{"formula": "La3SiN4F", "space_group": "Pnma", "property": "effective masses", "method": {"name": "r²SCAN without spin–orbit coupling or phonons, as the bare bands' conductivity masses, averaged over each edge's carriers at 300 K", "program": "The DFT code and BoltzTraP2 26.3.1", "known_error": "In our tests against HSE06 with spin–orbit coupling, r²SCAN's mean masses were 8% off for the electrons of 12 semiconductors and 13% off for the holes of nine, which were mostly too light."}, "notes": ["A carrier's mass is the harmonic mean over directions.", "The distance to the next band is the least at one k-point, among the states within 0.1 eV of the edge.", "Coordinates of k are in the reciprocal axes of the conventional cell.", "The remaining notes are on the crystal's structure and ground state.", "The gap in r²SCAN is typically 20 to 30% too narrow, by our tests."], "structure": {"cell": {"a": 9.936, "b": 7.739, "c": 6.9}, "sites": [["La", "4c", 0.0335, 0.25, 0.0861], ["La", "8d", 0.1624, 0.0253, 0.5995], ["Si", "4c", 0.3935, 0.25, 0.809], ["N", "4c", 0.2232, 0.25, 0.8731], ["N", "4c", 0.4925, 0.25, 0.0199], ["N", "8d", 0.0777, 0.5568, 0.1906], ["F", "4c", 0.2736, 0.25, 0.3378]], "relaxed_in": "r²SCAN", "starting_structure": "a calculated one from the Materials Project"}, "values": {"electron_mass_mₑ": 1.6, "electron_masses_by_direction_mₑ": {"along c": 1.3, "along a": 1.7, "along b": 1.9}, "electron_density_of_states_mass_mₑ": 1.6, "effective_density_of_conduction_states_at_300_K_per_cm3": 5e+19, "conduction_bottom_at": "Γ", "distance_to_the_next_conduction_band_eV": 0.17, "hole_mass_mₑ": 1.7, "hole_masses_by_direction_mₑ": {"along b": 0.89, "along c": 2.7, "along a": 4.5}, "hole_density_of_states_mass_mₑ": 4.8, "effective_density_of_valence_states_at_300_K_per_cm3": 2.6e+20, "valence_top_at": "zone-boundary point k = (0.5, 0, 0.5)", "distance_to_the_next_valence_band_eV": 0.0}, "ground_state": {"method": "r²SCAN", "program": "dft", "energy_above_hull_meV_per_atom": 0, "magnetic_order": "none"}, "notes_on_the_results": {"notes": ["Two bands meet at the valence top."]}, "run_times": {"this_property": ["r²SCAN single point with band energies, 6 runs (36 atoms, 24 k-points): from 19 s (bands at 26 k-points) to 3.6 min (bands at 247 k-points) on 16 vCPUs, summing to 8.7 min.", "r²SCAN single point with band energies (36 atoms, 24 k-points, bands at 1 k-point): 22 s on 4 vCPUs (AMD EPYC).", "BoltzTraP2, band interpolation and Boltzmann transport (36 atoms, 8 bands, 528 irreducible k-points): 8 s on 4 vCPUs (AMD EPYC).", "Together these used 2.4 vCPU-hours."]}}